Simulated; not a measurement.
{"formula": "La12Ni6Al", "space_group": "Im-3", "property": "electric field gradients and quadrupole couplings", "method": {"name": "r²SCAN", "program": "our DFT code", "known_error": "In our tests on 74 crystals, 83 quadrupole couplings of various elements lay typically 10% from the measured ones, and within 25% four times in five, though small ones can be far off."}, "notes": ["The gradients are for atoms at rest. Vzz is the tensor's principal value of largest size. A coupling is the size of eQVzz/h, for the isotope's tabulated quadrupole moment Q (Stone, IAEA, INDC(NDS)-0833, 2021).", "The gradient at Ni is less sure than the known error says. In our repeats of gradients over 0.3 × 10²¹ V/m² that passed our other checks, our DFT code's and VASP's sizes differed by over a quarter at 17 of 48 sites of Ni and 12 of 44 of Ir, against 4% of all others."], "caution": "Some of these results are doubtful; see the notes after them.", "values": {"sites": {"La": {"Vzz_1e21_V_per_m2": -5.92, "asymmetry": 0.67, "Vzz_axis": "at 71° to its shortest bond (to Ni)", "isotope": "139La", "quadrupole_coupling_size_MHz": 29.5, "highest_NQR_line_MHz": 6.03}, "Ni": {"Vzz_1e21_V_per_m2": 6.78, "asymmetry": 0.49, "isotope": "61Ni", "quadrupole_coupling_size_MHz": 26.6, "highest_NQR_line_MHz": 13.8}, "Al": {"Vzz_1e21_V_per_m2": 0.0}}}, "structure": {"cell": {"a": 10.18}, "sites": [["La", "24g", 0, 0.1808, 0.31], ["Ni", "12e", 0.126, 0, 0.5], ["Al", "2a", 0, 0, 0]], "relaxed_in": "r²SCAN", "starting_structure": "a calculated one from the Alexandria database"}, "ground_state": {"method": "r²SCAN", "program": "our DFT code", "energy_above_hull_meV_per_atom": 5, "magnetic_order": "none"}, "notes_on_the_results": {"notes": ["At Ni, a coarser mesh of k-points may change the gradient by up to a quarter, or by 0.04 × 10²¹ V/m² where it is small."]}, "run_times": {"this_property": ["Our DFT code, r²SCAN single point with electric field gradients, 2 runs (19 atoms): 12 s (6×6×6 k-mesh) and 23 s (8×8×8 k-mesh) on 16 vCPUs (AMD EPYC)."]}}